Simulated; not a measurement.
{"formula": "LaThN2", "space_group": "R-3m", "property": "orbital make-up of the electronic states", "method": {"name": "r²SCAN, with Löwdin's projections of the states", "program": "our DFT code", "known_error": "In our tests on 61 crystals, our DFT code and VASP agreed within 0.05 eV on a centre and 1 point on a share nine times in ten, but another choice of orbitals often changes a share by 10 to 60% of itself, and typically moves a centre by 0.1 eV, or by 0.3 for an early metal's d and 0.7 for a metal's p."}, "notes": ["Our DFT code projects the states on free atoms' orbitals, made orthogonal by Löwdin's method, and our own script averages over energy, so counts and shares are approximate.", "A shell's centre is the mean energy of the middle 80% of its filled states, over all its element's atoms, and its marks are the means around their 10% and 90% points. Its count includes its share of the bonds, so a formally empty shell has one too.", "What a shell has below the lowest energy that is counted, as in the 2s bands of N, O and F, is left out, so its count can be short.", "Energies are from the Fermi level, and states are counted down to −12 eV. A shell may have gaps between its marks, so its centre is a mean and needn't be a level. Weight in a distant band can pull a mark far out, and the centre too.", "Densities of states are of both spins, and are converged to about 5%, except beside narrow peaks and in dips. Those at the Fermi level are averaged over about 0.1 eV, so beside a steep edge they take in its tail.", "The rest of the states lies in shells that aren't named, such as most elements' outer s, or in no orbital, as between the atoms. Most metals' empty p shells aren't projected on, so their neighbours' counts and shares take in part of that weight.", "The d shells of La and Th are wide enough to take in part of the neighbours' states, so their weight in the filled states and at the Fermi level can be too high.", "The f shell of La is empty in the free atom, so its count is mixed in from other states, and its weight in the filled states and at the Fermi level depends much on the projection.", "The f shell of Th is empty in the free atom, so its count is mixed in from other states, and its weight in the filled states and at the Fermi level depends much on the projection.", "These states are calculated without spin–orbit coupling, which would split Th 5f and Th 6d."], "caution": "The crystal's structure or ground state is in some doubt; see the notes after the results.", "structure": {"cell": {"a": 3.696, "c": 18.175}, "sites": [["La", "3a", 0, 0, 0], ["Th", "3b", 0, 0, 0.5], ["N", "6c", 0, 0, 0.2417]], "relaxed_in": "r²SCAN", "starting_structure": "a calculated one from the Materials Project"}, "values": {"filled_shells": {"La 5d": {"electrons_per_atom": 1.6, "centre_eV": -2.43, "lower_mark_eV": -4.2, "upper_mark_eV": -0.3}, "La 4f": {"electrons_per_atom": 0.2, "centre_eV": -2.45, "lower_mark_eV": -4.0, "upper_mark_eV": -0.3}, "Th 6d": {"electrons_per_atom": 1.8, "centre_eV": -3.16, "lower_mark_eV": -4.4, "upper_mark_eV": -0.9}, "Th 5f": {"electrons_per_atom": 0.6, "centre_eV": -2.61, "lower_mark_eV": -3.9, "upper_mark_eV": -0.6}, "N 2p": {"electrons_per_atom": 3.9, "centre_eV": -3.09, "lower_mark_eV": -4.2, "upper_mark_eV": -2.1}}, "states_at_the_fermi_level_per_eV_per_atom": 0.33, "mean_states_per_eV_per_atom_in_ranges_from_the_fermi_level": {"−1.5 to 0 eV": 0.18, "−0.3 to 0 eV": 0.3, "0 to 0.3 eV": 0.34, "0 to 1.5 eV": 0.42}, "shares_at_the_fermi_level_percent": {"La 5d": 49, "Th 6d": 22, "Th 5f": 14, "N 2p": 8, "La 4f": 6, "the rest": 2}, "states_at_the_fermi_level_per_eV_per_atom_of_its_element": {"La 5d": 0.66, "La 4f": 0.076, "Th 6d": 0.29, "Th 5f": 0.18, "N 2p": 0.052}}, "ground_state": {"method": "r²SCAN", "program": "our DFT code", "energy_above_hull_meV_per_atom": 0, "magnetic_order": "none"}, "notes_on_the_results": {"notes": ["Within 1.5 eV of the Fermi level the density of states, per eV and atom and averaged over about 0.1 eV, is highest (0.49) at +1.25 eV. Within 1.5 eV of the Fermi level it is lowest (0.077) at −1.25 eV.", "The remaining notes are on the crystal's structure and ground state.", "Learned potentials relaxed some other structures of this formula and put them higher, and DFT didn't calculate them, so one may still be lower."]}, "run_times": {"this_property": ["Our DFT code, r²SCAN single point with density of states (4 atoms, 11×11×11 k-mesh, 21×21×21 k-mesh for the density of states): 12 s on 16 vCPUs (Intel Xeon)."]}}